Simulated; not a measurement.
{"formula": "Pb2Cu2Cl7", "space_group": "C2/m", "property": "orbital make-up of the electronic states", "method": {"name": "r²SCAN+U+rVV10 (U = 3 eV on Cu), with Löwdin's projections of the states", "program": "our DFT code", "known_error": "In our tests on eleven compounds of Cr to Ni, VASP's U, which acts on other orbitals than our DFT code's, gave the d states 1 to 9 points more of the valence edge, in one made the lowest empty state another band's, and moved the d states' centre up by up to 0.4 eV and the anion's p down by up to 0.6 in the five where those were compared, while another choice of orbitals often changes a share by 10 to 60% of itself."}, "notes": ["Our DFT code projects the states on free atoms' orbitals, made orthogonal by Löwdin's method, and our own script averages over energy, so counts and shares are approximate.", "A shell's centre is the mean energy of the middle 80% of its filled states, over all its element's atoms, and its marks are the means around their 10% and 90% points. Its count includes its share of the bonds, so a formally empty shell has one too.", "Energies are from the valence-band top, and states are counted down to −12 eV, or −17 for Pb 6s, Pb 6p and Cl 3p. A shell may have gaps between its marks, so its centre is a mean and needn't be a level. Weight in a distant band can pull a mark far out, and the centre too.", "The U lowers the filled states of the shell that it acts on and raises the empty ones, so these figures depend on its size.", "The shares of the highest filled and the lowest empty state are means over any states that are degenerate with them. Those within 0.3 eV can differ, since a flatter band nearby can outweigh that state.", "The rest of the states lies in shells that aren't named, such as most elements' outer s, or in no orbital, as between the atoms. Most metals' empty p shells aren't projected on, so their neighbours' counts and shares take in part of that weight.", "These states are calculated without spin–orbit coupling, which would split Pb 6p.", "The remaining notes are on the crystal's structure and ground state.", "In our tests on five chlorides and bromides, the gap in r²SCAN with a U was up to 1.5 eV too narrow.", "r²SCAN+U+rVV10 can choose the wrong magnetic order, or give one to a crystal that really has none.", "Where Cu is beyond divalent, the gap and the moments can be false: r²SCAN with a U gave both to LaCuO₃, whose films are paramagnetic metals (Wang et al., arXiv:2504.07369, 2025)."], "caution": "The crystal's structure or ground state is in some doubt; see the notes after the results.", "structure": {"cell": {"a": 8.942, "b": 10.52, "c": 6.463, "beta": 98.74}, "sites": [["Pb", "4g", 0, 0.2815, 0], ["Cu", "4i", 0.2431, 0, 0.4477], ["Cl", "2c", 0, 0, 0.5], ["Cl", "4i", 0.371, 0, 0.783], ["Cl", "8j", 0.2235, 0.3191, 0.7344]], "relaxed_in": "r²SCAN+U+rVV10 (U = 3 eV on Cu)", "starting_structure": "a calculated one from the Alexandria database"}, "values": {"filled_shells": {"Pb 6s": {"electrons_per_atom": 2.0, "centre_eV": -6.34, "lower_mark_eV": -7.9, "upper_mark_eV": -1.1}, "Pb 6p": {"electrons_per_atom": 1.2, "centre_eV": null, "lower_mark_eV": null, "upper_mark_eV": -1.3}, "Cu 3d": {"electrons_per_atom": 9.6, "centre_eV": -2.11, "lower_mark_eV": -3.6, "upper_mark_eV": -0.4}, "Cl 3p": {"electrons_per_atom": 5.5, "centre_eV": -2.26, "lower_mark_eV": -4.1, "upper_mark_eV": -0.5}}, "shares_within_0.3_eV_of_the_valence_band_top_percent": {"Cl 3p": 49, "Cu 3d": 45, "Pb 6s": 3, "Pb 6p": 1, "the rest": 2}, "shares_within_0.3_eV_of_the_conduction_band_bottom_percent": {"Cu 3d": 61, "Cl 3p": 34, "Pb 6p": 1, "Pb 6s": 1, "the rest": 3}, "shares_of_the_highest_filled_state_percent": {"Cl 3p": 63, "Cu 3d": 30, "Pb 6s": 5, "Pb 6p": 1, "the rest": 1}, "shares_of_the_lowest_empty_state_percent": {"Cu 3d": 64, "Cl 3p": 32, "Pb 6p": 2, "the rest": 3}}, "ground_state": {"method": "r²SCAN+U+rVV10", "program": "our DFT code", "energy_above_hull_meV_per_atom": 97, "magnetic_order": "antiferromagnetic"}, "notes_on_the_results": {"notes": ["Part of Pb 6p lies far down, among the s bands, which pull its lower mark down to −14.7 eV, and can pull its centre too, which comes out at −4.69 eV, so neither is given as a value.", "The remaining notes are on the crystal's structure and ground state.", "The electrons with a U may settle in several states, and this is the lowest that a search found in this cell."]}, "run_times": {"this_property": ["Our DFT code, r²SCAN+U+rVV10 single point with density of states (22 atoms, 75 k-points, 320-point k-mesh for the density of states, spin-polarised): 2.0 min on 16 vCPUs (Intel Xeon)."]}}